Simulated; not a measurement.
{"formula": "AgIn5Te8", "space_group": "P-42m", "property": "Raman spectrum", "method": {"name": "harmonic modes at Γ, from force constants by displacements in r²SCAN+rVV10, and Born charges and Raman tensors by perturbation theory in r²SCAN, with Placzek's formula for a powder's areas at 532 nm and 300 K, off resonance", "program": "The DFT code, with our own scripts for the modes, their symmetries and their areas", "known_error": "In our tests on 40 insulators, half of 110 measured Raman lines were met within 1.4%, and nine in ten within 7%; the line of largest area was the one that is measured strongest in 8 of 10 crystals (whose spectra we took from memory), and no efficiency was set against a measured one."}, "notes": ["Strongest means of largest area. Widths aren't calculated, and a narrow line may stand taller.", "Only a few kinds of bond are examined in naming a mode's motion, so it may also stretch others.", "Polar modes are given at their transverse frequencies, with only the Raman area that is scattered within about 15 cm⁻¹ of those. Their longitudinal and oblique waves scatter at other frequencies, and are left out of the lines, the total and the shares.", "Stability away from Γ wasn't calculated.", "The values leave out spin–orbit coupling.", "The remaining notes are on the crystal's structure and ground state.", "r²SCAN+rVV10 puts Cu's and Ag's filled d levels too high, so such a compound's gap is typically 0.6 to 1.1 eV too narrow, and can close.", "With spin–orbit coupling a gap in r²SCAN+rVV10 is usually too narrow, so it needn't be nearer the real one than the gap without."], "caution": "Some of these results are doubtful; see the notes after them.", "values": {"lines_allowed_by_symmetry": 25, "strongest_line_cm-1": 98, "strongest_line_percent_of_area": 26, "strongest_line_efficiency_1e-9_per_cm_per_sr": 13000, "total_efficiency_1e-9_per_cm_per_sr": 52000, "lines": [{"frequency_cm-1": 29, "symmetry": "E", "area_percent_of_strongest": null, "kinetic_energy_and_motion": "Te 55%, Ag 33%"}, {"frequency_cm-1": 35, "symmetry": "E", "area_percent_of_strongest": null, "kinetic_energy_and_motion": "In 52%, Te 47%"}, {"frequency_cm-1": 44, "symmetry": "B2", "area_percent_of_strongest": null, "kinetic_energy_and_motion": "Ag 58%, Te 39%"}, {"frequency_cm-1": 44, "symmetry": "E", "area_percent_of_strongest": null, "kinetic_energy_and_motion": "Te 52%, In 48%"}, {"frequency_cm-1": 54, "symmetry": "A1", "area_percent_of_strongest": 37, "kinetic_energy_and_motion": "Te 67%, In 33%"}, {"frequency_cm-1": 54, "symmetry": "B1", "area_percent_of_strongest": "<1", "kinetic_energy_and_motion": "In 57%, Te 43%"}, {"frequency_cm-1": 60, "symmetry": "E", "area_percent_of_strongest": 22, "kinetic_energy_and_motion": "Te 66%, In 33%"}, {"frequency_cm-1": 64, "symmetry": "E", "area_percent_of_strongest": 34, "kinetic_energy_and_motion": "Te 60%, In 37%"}, {"frequency_cm-1": 71, "symmetry": "B2", "area_percent_of_strongest": 9, "kinetic_energy_and_motion": "Te 56%, In 40%"}, {"frequency_cm-1": 98, "symmetry": "A1", "area_percent_of_strongest": 100, "kinetic_energy_and_motion": "Te 100%"}, {"frequency_cm-1": 102, "symmetry": "B2", "area_percent_of_strongest": "<1", "kinetic_energy_and_motion": "Te 86%"}, {"frequency_cm-1": 116, "symmetry": "A1", "area_percent_of_strongest": 69, "kinetic_energy_and_motion": "Te 98%"}, {"frequency_cm-1": 122, "symmetry": "B2", "area_percent_of_strongest": 6, "kinetic_energy_and_motion": "Te 75%, Ag 24%; stretches Ag–Te"}, {"frequency_cm-1": 122, "symmetry": "E", "area_percent_of_strongest": 17, "kinetic_energy_and_motion": "Ag 53%, Te 39%; stretches Ag–Te"}, {"frequency_cm-1": 131, "symmetry": "A1", "area_percent_of_strongest": 28, "kinetic_energy_and_motion": "Te 100%"}, {"frequency_cm-1": 133, "symmetry": "B1", "area_percent_of_strongest": 2, "kinetic_energy_and_motion": "Te 98%"}, {"frequency_cm-1": 137, "symmetry": "E", "area_percent_of_strongest": 5, "kinetic_energy_and_motion": "Te 56%, In 42%; stretches In–Te"}, {"frequency_cm-1": 145, "symmetry": "E", "area_percent_of_strongest": 7, "kinetic_energy_and_motion": "In 55%, Te 45%; stretches In–Te"}, {"frequency_cm-1": 153, "symmetry": "B2", "area_percent_of_strongest": 2, "kinetic_energy_and_motion": "Te 55%, In 45%; stretches In–Te"}, {"frequency_cm-1": 166, "symmetry": "E", "area_percent_of_strongest": 2, "kinetic_energy_and_motion": "In 62%, Te 38%; stretches In–Te"}, {"frequency_cm-1": 171, "symmetry": "E", "area_percent_of_strongest": 5, "kinetic_energy_and_motion": "In 59%, Te 41%; stretches In–Te"}, {"frequency_cm-1": 175, "symmetry": "E", "area_percent_of_strongest": 2, "kinetic_energy_and_motion": "In 59%, Te 41%; stretches In–Te"}, {"frequency_cm-1": 175, "symmetry": "B1", "area_percent_of_strongest": "<1", "kinetic_energy_and_motion": "Te 59%, In 41%; stretches In–Te"}, {"frequency_cm-1": 180, "symmetry": "B2", "area_percent_of_strongest": 1, "kinetic_energy_and_motion": "In 71%, Te 29%; stretches In–Te"}, {"frequency_cm-1": 191, "symmetry": "A1", "area_percent_of_strongest": 43, "kinetic_energy_and_motion": "In 65%, Te 35%; stretches In–Te"}], "optical_modes_by_where_symmetry_allows_them": {"Raman": "5A1 + 3B1", "Raman and infrared": "6B2 + 11E", "neither Raman nor infrared": "3A2"}, "mean_electronic_permittivity": 9.36}, "structure": {"cell": {"a": 6.23, "c": 12.595}, "sites": [["Ag", "1a", 0, 0, 0], ["In", "1b", 0.5, 0.5, 0.5], ["In", "4m", 0, 0.5, 0.244], ["Te", "4n", 0.2232, 0.2232, 0.3877], ["Te", "4n", 0.2727, 0.2727, 0.8883]], "relaxed_in": "r²SCAN+rVV10", "starting_structure": "a calculated one from the Materials Project"}, "ground_state": {"method": "r²SCAN+rVV10", "program": "dft", "energy_above_hull_meV_per_atom": 0, "magnetic_order": "none"}, "notes_on_the_results": {"notes": ["Its lines under 50 cm⁻¹ aren't counted among the strongest, in the shares or in the efficiencies. They lie close to the laser's own line, and their areas go nearly as the inverse square of an unsure frequency. As calculated, and in percent of the strongest line above 50 cm⁻¹, those areas are 25 at 29, 8 at 35, under 1 at 44 and 19 at 44 cm⁻¹.", "The line at 116 cm⁻¹ is 69% as strong as the strongest, so the calculation's error could make them change places.", "In the vibration at 98 cm⁻¹, with the largest move of an atom taken as 0.1 Å, the first-order changes of length include +0.02 to +0.04 Å for In–Te (2.77 to 2.86 Å long, and changing most at 2.82) and +0.07 Å for Ag–Te (2.78 Å long).", "For the three strongest lines above 50 cm⁻¹, the sites with at least 15% of the kinetic energy are: Te2 (64%) and Te1 (36%) in the A1 line at 98 cm⁻¹; Te1 (53%) and Te2 (45%) in the A1 line at 116 cm⁻¹; In2 (65%) and Te2 (21%) in the A1 line at 191 cm⁻¹. An element's sites are numbered in the structure's order.", "With a least direct gap of only 0.74 eV in r²SCAN+rVV10, the Raman strengths are rough, and in our test a gap of 1.2 eV gave ZnO the wrong strongest line. They grow fast as a gap narrows, so any error in the gap shows in them, and a laser of 2.33 eV that is near the real gap, or above it, gives other strengths, by resonance."]}, "run_times": {"this_property": ["r²SCAN+rVV10 finite-difference Γ-point phonons with their ground state (14 atoms, 72 k-points): 3.0 min on 16 vCPUs (AMD EPYC).", "r²SCAN DFPT permittivity and Born charges with their ground state (14 atoms, 72 k-points, further k-points of its own for the field's response): 8 s on one H100 GPU.", "r²SCAN DFPT Raman tensors and χ⁽²⁾ with their ground state (14 atoms, 32 k-points, 500-point k-mesh for the density and further k-points of its own for the field's response): 42 min on 16 vCPUs (AMD EPYC).", "Together these used 12 vCPU-hours and 8 s of an H100."]}}